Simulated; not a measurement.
{"formula": "AgTaO2F2", "space_group": "P2_1/m", "property": "band gap", "method": {"name": "HSE06, without phonons or spin–orbit coupling, but for the values that name the coupling", "program": "dft"}, "notes": ["The change that spin–orbit coupling makes to the gap is from HSE06 made self-consistent with it.", "Coordinates of k are in the reciprocal axes of the conventional cell."], "caution": "The crystal's structure or ground state is in some doubt; see the notes after the results.", "structure": {"cell": {"a": 6.184, "b": 3.795, "c": 7.375, "beta": 86.86}, "sites": [["Ag", "2e", 0.1228, 0.25, 0.3874], ["Ta", "2e", 0.3448, 0.25, 0.8616], ["O", "2e", 0.1549, 0.25, 0.6881], ["O", "2e", 0.5944, 0.25, 0.0902], ["F", "2e", 0.1421, 0.25, 1.0703], ["F", "2e", 0.6052, 0.25, 0.6981]], "relaxed_in": "r²SCAN", "starting_structure": "a calculated one from the Open Quantum Materials Database"}, "values": {"band_gap_eV": 4.34, "gap_type": "indirect", "valence_top_at": "zone-boundary point k = (0, 0, 0.5)", "conduction_bottom_at": "Γ", "least_direct_gap_eV": 4.52, "least_direct_gap_at": "Γ", "band_gap_with_spin_orbit_eV": 4.27, "least_direct_gap_with_spin_orbit_eV": 4.43}, "ground_state": {"method": "r²SCAN", "program": "dft", "energy_above_hull_meV_per_atom": 19, "band_gap_eV": 3.02, "band_gap_with_spin_orbit_eV": 2.95, "magnetic_order": "none"}, "notes_on_the_results": {"notes": ["The remaining notes are on the crystal's structure and ground state.", "The crystal's relaxation moved far from the starting structure."], "on_the_method": {"known_error": "In our tests on 35 oxides of early transition metals to which it gave over 4 eV, HSE06's gap was always wider than the measured one, mostly an edge of absorption, by 1.0 eV on average."}}, "run_times": {"this_property": ["HSE06 single point with band energies (12 atoms, 45 k-points, bands at 8 k-points): 17 s on 16 vCPUs (AMD EPYC).", "HSE06 single point (12 atoms, 30 k-points): 10 s on 16 vCPUs (AMD EPYC).", "HSE06+SOC single point (12 atoms, 30 k-points): 46 s on 16 vCPUs (AMD EPYC).", "Together these used 19 vCPU-minutes."]}}